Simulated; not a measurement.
{"formula": "TaCrAlC", "space_group": "P6_3/mmc", "property": "random alloy", "of": {"alloy": "(Ta1-xCrx)2AlC", "x": 0.5}, "method": {"name": "r²SCAN on a special quasirandom cell of 64 atoms, at 0 K and without the entropy of mixing", "program": "The DFT code, and icet 4.0 for the arrangement", "known_error": "We have no test on such alloys, and in our tests on eight alloys of two metals, the mixing energy missed the measured or fitted one by 17 meV per atom on average, and by 48 in Cu–Au."}, "notes": ["In our tests on metals, r²SCAN made strong magnets' moments 14% too large on average, and gave moments to many that have no magnetic order, which can also shift a mixing energy.", "The distances are means over each shared site's 3 nearest atoms.", "The formation energy is relative to bcc Ta, antiferromagnetic bcc Cr, fcc Al and graphite.", "r²SCAN puts the magnetic metals Cr, Fe and Co too low in energy beside many of their compounds, so one that has been made can seem unstable, most of all where that element is among its competing phases. In our tests, the formation energies of CoSb, Co₂P, Zr₂Co, HfCo₂, FeGe, FeSi and Cr₃Si lay about 0.1 to 0.2 eV per atom above measured ones, but those of Pt's alloys with Cr or Fe (CrPt₃, FePt, FePt₃ and Fe₃Pt) lay about as far below."], "caution": "Some of these results are doubtful; see the notes after them.", "structure": {"cell": {"a": 2.996, "c": 13.47}, "sites": [[{"Ta": 0.5, "Cr": 0.5}, "4f", "1/3", "2/3", 0.5877], ["Al", "2c", "1/3", "2/3", 0.25], ["C", "2a", 0, 0, 0]], "relaxed_in": "r²SCAN", "starting_structure": "one between the relaxed Ta2AlC and Cr2AlC, both begun in the structure of Ta2AlC, which is a calculated one from the Materials Project"}, "values": {"mixing_energy_meV_per_atom": 57.5, "interaction_parameter_eV_per_shared_site": 0.46, "formation_energy_eV_per_atom": -0.305, "net_spin_moment_μB_per_atom": null, "mean_sizes_of_spin_moments_in_atomic_spheres_μB": {"Cr": 1.73}, "density_g_per_cm3": 8.62, "volume_Å3_per_atom": 13.09, "volume_above_vegards_law_percent": 3.0, "mean_nearest_neighbour_distances_Å": {"Ta–C": 2.14, "Cr–C": 2.06}}, "ground_state": {"method": "r²SCAN", "program": "dft", "energy_above_hull_meV_per_atom": 155}, "notes_on_the_results": {"notes": ["Those differ slightly, which adds to the error of any difference between the runs, and can by itself fail a check.", "Among measured and predicted phases the hull is of CrAl (Pm-3m) and TaC (Fm-3m), and lies 97 meV per atom below the end members in this structure, from which the mixing energy is taken.", "The mixing energy takes the end members on the cell's own k-points, and would be 57.5 meV per atom with them on their usual meshes. In our tests on small cells of metals, the k-points left errors of up to 4 meV per atom in the mixing energy.", "The cell's spins were started in the antiferromagnetic order that was found for Cr2AlC. No other start was tried, so a lower state may exist, and a real alloy's spins may be disordered. The mixing energy is taken from each end member's own lowest state, which for Ta2AlC has no moments.", "The structure is the supercell's average, in Ta2AlC's symmetry, and the atoms lie up to 0.19 Å from its sites. A learned potential took the relaxation's first steps, and DFT finished it.", "The cell's net moment of 0.03 μB per atom doesn't count as a value, since it may depend on this one arrangement, and on how its spins were started."]}, "run_times": {"this_property": ["r²SCAN single point, 5 runs (8 atoms): from 3 s (128 k-points, spin-polarised) to 11 s (432 k-points, spin-polarised, light settings) on 4 vCPUs, summing to 29 s.", "r²SCAN relaxation, 2 runs (8 atoms): 10 s (432 k-points, 5 steps) and 12 s (1,024 k-points, 4 steps) on 4 vCPUs.", "r²SCAN single point with band energies (8 atoms, 507 k-points, bands at 164 k-points): 13 s on 4 vCPUs (Intel Xeon 6975P-C).", "r²SCAN single point with density of states (8 atoms, 300 k-points, 2,400-point k-mesh for the density of states): 21 s on 4 vCPUs (Intel Xeon).", "r²SCAN+SOC single point with density of states (8 atoms, 300 k-points, 2,400-point k-mesh for the density of states): 10 s on 16 vCPUs (AMD EPYC).", "The learned potential PET-OMat, first guess at the structure, which DFT may not use (8 atoms): 8 s on 4 vCPUs (AMD EPYC).", "r²SCAN single point, 12 runs (8 atoms): from 7 s (432 k-points, light settings) to 28 s (1,024 k-points) on 4 vCPUs (Intel Xeon), summing to 3.0 min.", "r²SCAN single point, 10 runs (spin-polarised): from 7 s (16 atoms, 216 k-points, light settings) to 4.2 min (64 atoms, 128 k-points) on 16 vCPUs, summing to 6.3 min.", "r²SCAN relaxation, 7 runs (spin-polarised): from 6 s (8 atoms, 507 k-points, 7 steps) to 5.2 min (64 atoms, 60 k-points, 5 steps) on 16 vCPUs, summing to 7.4 min.", "r²SCAN single point (8 atoms, 432 k-points, spin-polarised, light settings): 2.8 min on 4 vCPUs (Intel Xeon).", "r²SCAN single point with band energies (16 atoms, 504 k-points, bands at 222 k-points, spin-polarised): 37 s on 16 vCPUs (Intel Xeon).", "The learned potential PET-OMat, relaxations of the shaken end members, with the choice of their supercell (64 atoms): 19 s on 4 vCPUs (AMD EPYC).", "icet and the learned potential PET-OMat, search for a special quasirandom structure, and its relaxation to start DFT from (64 atoms): 25 s on 4 vCPUs (AMD EPYC).", "Together these used 4.4 vCPU-hours.", "Of these, the runs added for a random alloy's supercell (methods run: r²SCAN, a learned potential) used 4.3 vCPU-hours.", "A calculation may also rest on runs that weren't added for it.", "Its runs, timed or not, include those on its pure end members."]}}